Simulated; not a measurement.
{"formula": "ThRuGa2", "space_group": "P2_1/m", "property": "plasma frequency and Fermi velocity", "method": {"name": "r²SCAN", "program": "The DFT code and BoltzTraP2 26.3.1", "known_error": "In our tests on 28 metals, its plasma frequencies missed the measured ones by 13% in the median and were mostly too high, most of all in the magnets Fe and FeSn, at 1.7 and 2.6 times the measured."}, "notes": ["BoltzTraP2 interpolated the bands from 1014 irreducible k-points. The sums over the Fermi surface are at 300 K, without spin–orbit coupling. The plasma frequency is Drude's, unscreened. All electrons are taken to have one mean free path λ, which isn't calculated. Correlations that make electrons heavier are left out."], "values": {"plasma_frequency_eV": 3.08, "rms_fermi_velocity_1e5_m_per_s": 4.1, "resistivity_times_mean_free_path_1e-16_ohm_m2": 22.7, "lowest_plasma_frequency_eV": 2.51, "highest_plasma_frequency_eV": 3.59, "resistivity_times_mean_free_path_along_best_axis_1e-16_ohm_m2": 17.1, "resistivity_times_mean_free_path_along_worst_axis_1e-16_ohm_m2": 33.9}, "structure": {"cell": {"a": 4.38, "b": 7.067, "c": 5.21, "beta": 107.6}, "sites": [["Th", "2e", 0.0436, 0.25, 0.1537], ["Ru", "2e", 0.8623, 0.25, 0.6057], ["Ga", "4f", 0.3986, 0.0564, 0.718]], "relaxed_in": "r²SCAN", "starting_structure": "a calculated one from the Open Quantum Materials Database"}, "ground_state": {"method": "r²SCAN", "program": "dft", "energy_above_hull_meV_per_atom": 13, "magnetic_order": "none"}, "notes_on_the_results": {"notes": ["The plasma frequency is 3.59 eV at 4° from [10−1], 3.04 along b and 2.51 at 7° from [101], with a root mean square of 3.08. On their own k-mesh, these sums have 0.41 states per eV and atom at the Fermi level.", "The resistivity times λ is 17.1 × 10⁻¹⁶ Ω m² at 9° from [10−1], 22.6 along b and 33.9 at 2° from [101], with a harmonic mean of 22.7."]}, "run_times": {"this_property": ["r²SCAN single point with band energies, 5 runs (8 atoms, 280 k-points): from 14 s (bands at 150 k-points) to 31 s (bands at 1,014 k-points) on 16 vCPUs (Intel Xeon), summing to 1.8 min.", "BoltzTraP2, band interpolation and Boltzmann transport, 3 runs (8 atoms, 4 bands): from 3 s (150 irreducible k-points) to 5 s (1,014 irreducible k-points) on 4 vCPUs (Intel Xeon), summing to 11 s.", "Together these used 30 vCPU-minutes."]}}